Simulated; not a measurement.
{"formula": "W2MoCoB3", "space_group": "Cmcm", "property": "Bader charges", "method": {"name": "r²SCAN, with Bader's analysis of the density", "program": "our DFT code", "known_error": "In our tests on over 100 crystals, our DFT code's and VASP's mean charges of an element differed by 0.01 e in the median, and by about 0.3 e at most, in perchlorates, where our DFT code's match a calculation with all the electrons."}, "notes": ["Sites are numbered by element in the order of the structure's list, and are given only where an element's atoms differ by 0.05 e or more.", "A Bader charge is not an oxidation state: in a salt it's usually smaller, and in an alloy it also counts how the atoms share the space.", "Our own script averages the atoms' charges, and gives any maximum of the density on a bond between two like atoms of a non-metal or metalloid to those atoms.", "Electrons between the atoms, as in an electride, count as an atom's unless the density has a maximum there.", "The values leave out spin–orbit coupling.", "The remaining notes are on the crystal's structure and ground state.", "r²SCAN puts the magnetic metals Cr, Fe and Co too low in energy beside many of their compounds, so one that has been made can seem unstable, most of all where that element is among its competing phases."], "structure": {"cell": {"a": 3.162, "b": 8.409, "c": 10.732}, "sites": [["W", "8f", 0, 0.2884, 0.1062], ["Mo", "4c", 0, 0.001, 0.25], ["Co", "4a", 0, 0, 0], ["B", "4c", 0, 0.7079, 0.25], ["B", "8f", 0, 0.4148, 0.6022]], "relaxed_in": "r²SCAN", "starting_structure": "a calculated one, made by putting other elements into a structure from the Materials Project or the Crystallography Open Database and relaxing it with the learned potential PET-OMat"}, "values": {"mean_charges_e": {"W": 0.88, "Mo": 0.82, "Co": -0.27, "B": -0.77}, "charges_of_unlike_sites_e": {"B1": -0.9, "B2": -0.71}, "mean_basin_volumes_Å3": {"W": 12.8, "Mo": 12.0, "Co": 9.8, "B": 8.0}}, "ground_state": {"method": "r²SCAN", "program": "our DFT code", "energy_above_hull_meV_per_atom": 3, "magnetic_order": "none"}, "run_times": {"this_property": ["Our DFT code, r²SCAN single point with Bader charges (14 atoms, 648 k-points): 18 s on 16 vCPUs (AMD EPYC)."]}}